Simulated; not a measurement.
{"property": "core-level binding energies and their shifts (XPS)", "surface": "bare C54-TiSi₂(001)", "species": "WF6 (tungsten hexafluoride), after a reaction on the surface. It is split into F4W (bonded to the surface's Si and Ti), F (bonded to the surface's Si and Ti) and F (bonded to the surface's Ti). Within the adsorbate 2 W–F bonds opened. Within the slab 2 Si–Si and 2 Si–Ti bonds opened and 1 Si–Ti and 2 Si–Si bonds formed.", "structure_from": "r²SCAN+rVV10 in our DFT code relaxed it, after a search with a learned potential. That search was for the whole adsorbate and met this product on the way, so other products may lie lower, and the barrier to it wasn't calculated. In that functional it lies at -5.18 eV from the clean slab and the free adsorbate.", "series": ["Core levels of the products of the adsorption of compounds of W on bare C54-TiSi₂(001), changing the ligands", "Core levels of the products of the adsorption of the compounds MF6 on bare C54-TiSi₂(001), changing the central atom M", "Core levels of the products of the adsorption of WF6 on bare silicides and aluminides, changing the compound"], "slab": "The slab was cut from the bulk crystal, with 4 atomic layers. The lowest 2 are held at the bulk's places. Here its cell has 32 Ti, 64 Si, W and 6 F in all, on 1.57 nm², which makes 0.64 of the added species per nm². This four-layer slab takes a slight (2×1) distortion, which is calculated and not a measured one. The clean face is metastable, as a rearranged form of a slab of 96 atoms lies about 1.1 eV lower in r²SCAN+rVV10.", "definition": "A binding energy is the energy that takes one electron out of that atom's core shell, with the other electrons relaxed and the nuclei held, as in the main line of an X-ray photoelectron spectrum (XPS). It counts from the Fermi level. For a shift from a gas, the clean face's work function is added. A shift is this line less the other, so that a positive one is a higher binding energy. Its initial-state part is the change in the depth of the shell's Kohn–Sham level without a hole, and its final-state part is the rest, which is negative where the hole is better screened. Satellites, multiplets and vibrations are left out.", "method": "Plane-wave PAW DFT in VASP 6.6.1, in r²SCAN, RPBE and PBEsol, all on that one structure, with a cutoff of 450 eV, real-space projectors, Gaussian smearing of 0.15 eV, a Γ-centred 3×3 mesh, and the Coulomb kernel cut off across the vacuum. The PAW files are Ti_sv, Si_GW, W_sv_GW and F. Each energy is the difference of two self-consistent total energies, with and without the hole (ΔSCF). The hole is spherical and has no spin, and the rest of the core is frozen. The runs have no spin. The electron goes to the Fermi level. Our own classical correction, for a charge and its mirror image with the calculated dipole, takes out the repulsion of the hole's periodic images. Charges are Bader's, from critic2, and count the hole's own. They're only a rough guide to a shift, since a hole makes its atom's basin swell, and the border between two atoms of one element moves easily. So a species' gain of Bader electrons overstates what the hole draws from the slab, most of all where its atom is bonded to the surface. A bond here is a distance within about 0.4 Å of the sum of two covalent radii.", "scale": "The calculation gives only differences, so each functional is made to match one measured line of each element, which no shift depends on: W 4f7/2 at 31.4 eV from the Fermi level in tungsten (as given by the X-Ray Data Booklet); F 1s at 694.31 eV in HF gas (as given by Beach, 1985); Ti 2p3/2 at 453.8 eV from the Fermi level in titanium (as given by the X-Ray Data Booklet); Si 2p3/2 at 107.1 eV in SiH4 gas (our estimate from the 107.3 eV that Ozaki et al., 2016 give for Si 2p, which we take for the doublet's centre).", "known_errors": "Our lab check was on faces of metals, clean and with atoms or small molecules. r²SCAN missed 19 measured shifts of the substrate's own top atoms by 0.07 eV on average, or 20% of their mean size (RPBE by 0.06 eV and PBEsol by 0.06 eV), and by 0.1 at most, and had the right sign in 15 of the 15 of 0.2 eV or more. It missed 34 binding energies by 0.20 eV on average, or 0.05% (RPBE by 0.26 eV and PBEsol by 0.27 eV), and by 0.7 at most. In a change of those from one species or surface to another it missed by 0.29 eV, or 23% of the changes' mean size. That met our own marks. It had no case like this one, with such a species on this sort of substrate, so these values' errors may be larger. A transition metal's own line in a compound is less sure: r²SCAN missed 6 measured shifts of Ti, Cr, Fe and Co between gases by 0.45 eV on average, or 18% (HSE06 by 0.30 eV). The scale of W and Ti is set in a metallic crystal, and carries over to other materials less well. On such scales r²SCAN's binding energies of gases were off from measurements by -0.1 to +0.1 eV for Sn, -1.2 to -0.3 eV for Ti, -1.1 to -0.3 eV for Cr, +0.3 to +0.4 eV for Fe and +0.2 to +0.9 eV for Co (at most 0.3%), and no other element was tested. A distance between such a line and another element's has that error too, and shifts between like compounds should be surer. On the molecules by which we chose the PAW files, r²SCAN's shifts differed on average from those of all-electron PySCF, whose whole core relaxes, by 0.07 eV for W (1%; 4 molecules; 0.03 eV in the final-state part alone), 0.03 eV for F (3%; 8 molecules; 0.01 eV in the final-state part alone), 0.09 eV for Ti (3%; 3 molecules; 0.10 eV in the final-state part alone) and 0.18 eV for Si (7%; 6 molecules; 0.11 eV in the final-state part alone). In tests on Al, Cu or Ru, a line moved by 0.02 eV on average and 0.07 at most with the holes twice as far apart, at the same coverage (6 holes, in PBEsol); by 0.01 eV on average and 0.02 at most with a finer k-mesh (6 holes, in PBEsol); by 0.04 eV on average and 0.14 at most with a cutoff of 600 eV and exact projectors (6 holes, in r²SCAN). At the top of a tall species the holes' distance moved one by 0.11 eV. No thicker slab of a metal was tested. No shift of a surface species from a free molecule was checked against measurements, and such a one also has the error of the face's vacuum level. The lines are for this coverage, and include the field of the species in the other cells. In three PBEsol tests outside metals, a quarter of the coverage moved a line by 0.14 to 0.37 eV, or 14 to 27% of the species' change to the vacuum level. A line also depends on its structure: bonds 0.02 Å shorter moved one molecule's Hf 4f by 0.22 eV.", "substrate": {"about": "Its own lines are of a hole in a supercell of 108 atoms of the bulk crystal, at the slab's calculated lattice. The scales' crystals have lattices of their own, so even a pure metal's line can differ a little from the one that sets its scale.", "binding_energy_eV": {"Ti 2p3/2": {"r²SCAN": 453.35, "RPBE": 453.39, "PBEsol": 453.36}, "Si 2p3/2": {"r²SCAN": 98.97, "RPBE": 99.08, "PBEsol": 99.16}}, "clean_face's_work_function_eV": {"r²SCAN": 3.76, "RPBE": 3.66, "PBEsol": 3.84}, "work_function_with_the_species_in_r²SCAN_eV": 4.49}, "lines": [{"line": "W 4f7/2", "atom": "W1", "which_is": "W in F4W, bonded to 4 F, and to 2 Si of the surface", "atoms_like_it_with_itself": 1, "bond_lengths_ang": {"F": [1.88, 1.9, 2.01, 2.03], "surface Si": [2.49, 2.52]}, "height_over_the_clean_face's_outermost_heavy_atom_ang": 1.9, "binding_energy_eV": {"r²SCAN": 32.87, "RPBE": 32.8, "PBEsol": 32.77}, "shifts": [{"from": "free WF6's W bonded to 6 F", "eV": {"r²SCAN": -9.24, "RPBE": -8.72, "PBEsol": -8.56}, "initial-state_part_in_r²SCAN_eV": -4.69, "final-state_part_in_r²SCAN_eV": -4.55}], "in_r²SCAN": {"bader_charge_without_and_with_the_hole_e": [1.66, 1.21], "species'_gain_of_bader_electrons_with_the_hole": 1.36, "correction_for_the_hole's_images_already_included_eV": 0.0}}, {"line": "F 1s", "atom": "F2", "which_is": "F, bonded to Si and Ti of the surface", "atoms_like_it_with_itself": 1, "bond_lengths_ang": {"surface Si": [1.72], "surface Ti": [2.2]}, "height_over_the_clean_face's_outermost_heavy_atom_ang": 1.1, "binding_energy_eV": {"r²SCAN": 685.86, "RPBE": 685.71, "PBEsol": 685.82}, "shifts": [{"from": "free WF6's F bonded to W", "eV": {"r²SCAN": -3.77, "RPBE": -3.76, "PBEsol": -3.67}, "initial-state_part_in_r²SCAN_eV": -1.19, "final-state_part_in_r²SCAN_eV": -2.58}], "in_r²SCAN": {"bader_charge_without_and_with_the_hole_e": [-0.88, -0.13], "species'_gain_of_bader_electrons_with_the_hole": 0.28, "correction_for_the_hole's_images_already_included_eV": 0.0}}, {"line": "F 1s", "atom": "F3", "which_is": "F, bonded to Ti of the surface", "atoms_like_it_with_itself": 1, "bond_lengths_ang": {"surface Ti": [1.79]}, "height_over_the_clean_face's_outermost_heavy_atom_ang": 1.9, "binding_energy_eV": {"r²SCAN": 683.67, "RPBE": 683.65, "PBEsol": 683.75}, "shifts": [{"from": "free WF6's F bonded to W", "eV": {"r²SCAN": -5.96, "RPBE": -5.83, "PBEsol": -5.74}, "initial-state_part_in_r²SCAN_eV": -3.1, "final-state_part_in_r²SCAN_eV": -2.86}], "in_r²SCAN": {"bader_charge_without_and_with_the_hole_e": [-0.66, 0.0], "species'_gain_of_bader_electrons_with_the_hole": 0.44, "correction_for_the_hole's_images_already_included_eV": -0.01}}, {"line": "F 1s", "atom": "F4", "which_is": "F in F4W, bonded to W, and to Ti of the surface", "atoms_like_it_with_itself": 2, "bond_lengths_ang": {"W": [2.01], "surface Ti": [2.04]}, "height_over_the_clean_face's_outermost_heavy_atom_ang": 2.1, "binding_energy_eV": {"r²SCAN": 685.32, "RPBE": 685.25, "PBEsol": 685.36}, "shifts": [{"from": "free WF6's F bonded to W", "eV": {"r²SCAN": -4.31, "RPBE": -4.23, "PBEsol": -4.14}, "initial-state_part_in_r²SCAN_eV": -1.58, "final-state_part_in_r²SCAN_eV": -2.73}], "in_r²SCAN": {"bader_charge_without_and_with_the_hole_e": [-0.71, -0.03], "species'_gain_of_bader_electrons_with_the_hole": 0.65, "range_of_the_like_atoms'_initial-state_shifts_from_this_one_eV": [0.0, 0.11], "correction_for_the_hole's_images_already_included_eV": -0.01}}, {"line": "F 1s", "atom": "F5", "which_is": "F in F4W, bonded to W", "atoms_like_it_with_itself": 2, "bond_lengths_ang": {"W": [1.88]}, "height_over_the_clean_face's_outermost_heavy_atom_ang": 2.7, "binding_energy_eV": {"r²SCAN": 684.51, "RPBE": 684.52, "PBEsol": 684.6}, "shifts": [{"from": "free WF6's F bonded to W", "eV": {"r²SCAN": -5.12, "RPBE": -4.96, "PBEsol": -4.9}, "initial-state_part_in_r²SCAN_eV": -2.23, "final-state_part_in_r²SCAN_eV": -2.89}], "in_r²SCAN": {"bader_charge_without_and_with_the_hole_e": [-0.62, 0.01], "species'_gain_of_bader_electrons_with_the_hole": 0.83, "range_of_the_like_atoms'_initial-state_shifts_from_this_one_eV": [0.0, 0.08], "correction_for_the_hole's_images_already_included_eV": -0.02}}, {"line": "Ti 2p3/2", "atom": "Ti6", "which_is": "surface Ti bonded to 7 Si, and to F of the species", "atoms_like_it_with_itself": 3, "bond_lengths_ang": {"Si": "2.64 to 2.85", "species F": [1.79]}, "height_over_the_clean_face's_outermost_heavy_atom_ang": 0.1, "binding_energy_eV": {"r²SCAN": 454.32, "RPBE": 454.31, "PBEsol": 454.28}, "shifts": [{"from": "the substrate's own line", "eV": {"r²SCAN": 0.97, "RPBE": 0.92, "PBEsol": 0.92}, "initial-state_part_in_r²SCAN_eV": 1.15, "final-state_part_in_r²SCAN_eV": -0.18}], "in_r²SCAN": {"bader_charge_without_and_with_the_hole_e": [1.48, 1.07], "range_of_the_like_atoms'_initial-state_shifts_from_this_one_eV": [-0.12, 0.01], "correction_for_the_hole's_images_already_included_eV": 0.0}}, {"line": "Si 2p3/2", "atom": "Si7", "which_is": "surface Si bonded to 2 Si and 3 Ti, and to F of the species", "atoms_like_it_with_itself": 1, "bond_lengths_ang": {"Si": [2.42, 2.51], "Ti": [2.53, 2.64, 2.77], "species F": [1.72]}, "height_over_the_clean_face's_outermost_heavy_atom_ang": -0.1, "binding_energy_eV": {"r²SCAN": 100.16, "RPBE": 100.18, "PBEsol": 100.26}, "shifts": [{"from": "the substrate's own line", "eV": {"r²SCAN": 1.19, "RPBE": 1.11, "PBEsol": 1.11}, "initial-state_part_in_r²SCAN_eV": 1.16, "final-state_part_in_r²SCAN_eV": 0.03}], "in_r²SCAN": {"bader_charge_without_and_with_the_hole_e": [0.15, -0.33], "correction_for_the_hole's_images_already_included_eV": 0.0}}, {"line": "Ti 2p3/2", "atom": "Ti8", "which_is": "surface Ti bonded to 8 Si, and to F of the species", "atoms_like_it_with_itself": 1, "bond_lengths_ang": {"Si": "2.60 to 2.87", "species F": [2.04]}, "height_over_the_clean_face's_outermost_heavy_atom_ang": 0.1, "binding_energy_eV": {"r²SCAN": 454.16, "RPBE": 454.14, "PBEsol": 454.11}, "shifts": [{"from": "the substrate's own line", "eV": {"r²SCAN": 0.81, "RPBE": 0.74, "PBEsol": 0.75}, "initial-state_part_in_r²SCAN_eV": 1.08, "final-state_part_in_r²SCAN_eV": -0.27}], "in_r²SCAN": {"bader_charge_without_and_with_the_hole_e": [1.39, 0.99], "correction_for_the_hole's_images_already_included_eV": 0.0}}, {"line": "Si 2p3/2", "atom": "Si9", "which_is": "surface Si bonded to Si and 4 Ti, and to W of the species", "atoms_like_it_with_itself": 2, "bond_lengths_ang": {"Si": [2.45], "Ti": [2.49, 2.62, 2.76, 2.81], "species W": [2.52]}, "height_over_the_clean_face's_outermost_heavy_atom_ang": -0.1, "binding_energy_eV": {"r²SCAN": 98.95, "RPBE": 99.05, "PBEsol": 99.17}, "shifts": [{"from": "the substrate's own line", "eV": {"r²SCAN": -0.03, "RPBE": -0.03, "PBEsol": 0.01}, "initial-state_part_in_r²SCAN_eV": -0.02, "final-state_part_in_r²SCAN_eV": -0.01}], "in_r²SCAN": {"bader_charge_without_and_with_the_hole_e": [-0.48, -1.1], "range_of_the_like_atoms'_initial-state_shifts_from_this_one_eV": [0.0, 0.12], "correction_for_the_hole's_images_already_included_eV": 0.0}}], "agreement_of_the_functionals": {"shifts_whose_sign_they_agree_on": 8, "shifts_whose_sign_they_disagree_on": 0, "other_shifts_within_0.1_eV_of_zero_in_one_or_more": 1, "their_mean_span": "0.18 eV, or 5% of the shifts' mean size"}, "clean_face's_top_atoms'_binding_energies_in_r²SCAN_eV": ["Si bonded to 2 Si and 4 Ti, 0.1 Å deep: 99.04", "Ti bonded to 8 Si, 0.1 Å deep: 453.74", "Ti bonded to 10 Si, 2.2 Å deep: 453.35", "Ti bonded to 10 Si, 2.1 Å deep: 453.68", "Si bonded to 2 Si and 5 Ti, 2.2 Å deep: 99.11"], "structure": {"about": "In Å, with z along the outward normal. The atoms with lines are numbered, and the rest of the species and the slab's nearest atoms follow.", "cell_ang": [[12.547, 0.0, 0.0], [-1.763, 12.492, 0.0], [0.0, 0.0, 20.0]], "atoms": ["W1 0.00 0.00 0.00", "F2 -4.16 3.91 -0.85", "F3 -4.22 1.01 -0.07", "F4 -0.41 -1.96 0.21", "F5 -1.65 0.37 0.82", "Ti6 -4.21 0.69 -1.83", "Si7 -5.21 3.26 -2.05", "Ti8 -0.50 -2.17 -1.81", "Si9 -1.49 0.25 -2.02", "F 1.73 -0.36 0.70", "F 0.44 1.97 0.20", "Ti 0.50 2.22 -1.79", "Ti -3.25 5.59 -1.94", "Si -4.49 2.10 -4.05", "Si -0.99 -0.98 -4.08", "Ti -1.86 1.63 -4.06", "Si 1.38 -0.22 -2.06", "Si -6.94 1.45 -2.02", "Ti -5.47 4.76 -4.07", "Si 0.18 -4.68 -1.95", "Si -3.62 -0.52 -4.11", "Ti -7.76 3.93 -2.06", "Si -3.25 -1.80 -2.01", "Si -5.83 -1.44 -2.03", "Si -0.07 -3.57 -4.10", "Si 2.26 -2.84 -2.02", "Si -2.36 -4.35 -1.96", "Si -7.18 2.63 -4.14", "Si -6.07 6.16 -2.03", "Ti -6.33 0.03 -4.07", "Si -1.41 3.82 -2.37", "Si 0.84 1.06 -4.09", "Si -2.88 4.29 -4.13", "Ti 1.73 -1.53 -4.14", "Ti -2.79 -3.07 -4.14"]}, "run_times": ["the ground state of a slab in VASP, in PBEsol and then RPBE and then r²SCAN (103 atoms): 4,616 s on 16 vCPUs (Intel Xeon).", "a core hole of a slab in VASP, in PBEsol and then RPBE and then r²SCAN, 9 runs (103 atoms): 2,616 to 7,005 s each on 16 vCPUs (AMD EPYC, Intel Xeon)."]}